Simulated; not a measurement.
{"formula": "YSb", "space_group": "Fm-3m", "property": "surface energy and work function", "of": {"face": "(1 1 0)", "termination": "YSb, with YSb at 2.19 Å beneath it as cut"}, "method": {"name": "r²SCAN+rVV10 on a slab", "program": "dft", "known_error": "In our r²SCAN tests, work functions were 0.2 eV too low on average and up to 0.7 (37 faces of 16 crystals), and five elements' mean surface energies within 21% of measurement; compounds' are untested."}, "notes": ["The surface stress is rough: in our test on one face of a metal, it went from 0.8 to 1.9 N/m with the mesh and the thickness.", "The cut breaks 14.8 Y–Sb (3.09 Å) bonds per nm², for the two new faces together.", "The slab is bare and stoichiometric. A learned potential (PET-OMat) chose its cut and starting positions, from which r²SCAN+rVV10 relaxed it. A reconstruction may have been missed, and no other thickness was tried.", "The values leave out spin–orbit coupling."], "values": {"surface_energy_J_per_m2": 1.31, "work_function_eV": 4.06, "tensile_surface_stress_averaged_over_directions_N_per_m": 1.2, "outer_atoms_move_out_from_slab_middle_A": {"Y": -0.21, "Sb": 0.17}}, "structure": {"cell": {"a": 6.183}, "sites": [["Y", "4a", 0, 0, 0], ["Sb", "4b", 0.5, 0.5, 0.5]], "relaxed_in": "r²SCAN+rVV10", "starting_structure": "a measured one from the Crystallography Open Database", "slab": {"atoms": 14, "thickness_A": 15.3, "surface_cell": {"a": 4.37, "b": 6.18, "gamma": 90.0}}}, "ground_state": {"method": "r²SCAN+rVV10", "program": "dft", "energy_above_hull_meV_per_atom": 0, "magnetic_order": "none"}, "notes_on_the_results": {"notes": ["Another cut of this face gives 1.09 J/m²."]}, "run_times": {"this_property": ["The learned potential PET-OMat, first guess at the structure, which DFT may not use (2 atoms): 6 s on 4 vCPUs (Intel Xeon).", "The learned potential PET-OMat, screening and relaxations of candidate slabs, 3 runs (at most 112 atoms): from 20 s (1 face) to 31 s (8 faces) on 16 vCPUs (AMD EPYC), summing to 73 s.", "r²SCAN+rVV10 relaxation in a fixed cell, 5 runs (cell with vacuum): from 9 s (10 atoms, 81 k-points, 4 steps) to 25 s (28 atoms, 30 k-points, 4 steps) on 16 vCPUs (AMD EPYC), summing to 86 s.", "r²SCAN+rVV10 single point, 5 runs: from 23 s (10 atoms, 169 k-points, cell with vacuum) to 56 s (4 atoms, 1,890 k-points) on 4 vCPUs (AMD EPYC), summing to 3.0 min.", "r²SCAN+rVV10 single point, 4 runs (cell with vacuum): from 16 s (14 atoms, 117 k-points) to 31 s (28 atoms, 63 k-points) on 16 vCPUs (AMD EPYC), summing to 93 s.", "Together these used 80 vCPU-minutes.", "These runs were for 5 cuts of its faces together."]}}